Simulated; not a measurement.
{"formula": "Cs2BaIn2Br6", "space_group": "C2/m", "property": "relaxed structure and formation energy", "method": {"name": "r²SCAN+rVV10", "program": "dft"}, "notes": ["The hull is built from a list of measured and predicted phases of these elements, in the same method. Most of those were relaxed by a learned potential and then loosely by DFT, which in a few left the potential's cell as it was.", "A label such as Br1 counts that element's sites, in the structure's order.", "The formation energy is relative to bcc Cs, bcc Ba, fcc In and solid Br₂.", "Our list of phases has no other structure of this formula, so none was compared.", "The gap of a halide in r²SCAN+rVV10 is typically 25 to 35% too narrow, by our tests."], "structure": {"cell": {"a": 15.737, "b": 8.046, "c": 7.987, "beta": 108.68}, "sites": [["Cs", "4i", 0.2756, 0, 0.7967], ["Ba", "2a", 0, 0, 0], ["In", "4i", 0.3932, 0, 0.4342], ["Br", "4i", 0.1928, 0, 0.305], ["Br", "8j", 0.0967, 0.2603, 0.8232]], "relaxed_in": "r²SCAN+rVV10", "before_relaxation": {"source": "a calculated one from the Alexandria database", "space_group": "C2/m", "cell": {"a": 15.892, "b": 8.407, "c": 8.422, "beta": 109.34}, "sites": [["Cs", "4i", 0.2728, 0, 0.7879], ["Ba", "2a", 0, 0, 0], ["In", "4i", 0.3899, 0, 0.4037], ["Br", "4i", 0.1877, 0, 0.3143], ["Br", "8j", 0.0996, 0.2604, 0.8416]]}}, "values": {"formation_energy_eV_per_atom": -1.619, "energy_above_hull_meV_per_atom": 109, "cohesive_energy_eV_per_atom": 3.25, "band_gap_eV": 2.87, "gap_is_direct": true, "least_direct_gap_eV": 2.87, "density_g_per_cm3": 3.86, "volume_Å3_per_atom": 43.55, "magnetic_order": "none", "dimensions_of_bonding": 3, "is_polar": false, "nearest_neighbours_Å": {"In–Br": 2.86, "Ba–Br": 3.17, "Cs–Br": 3.57}, "neighbours": {"Cs": "7 Br at 3.57 to 4.17 Å and 1 In at 3.90 Å [1 more Br at 4.65 Å]", "Ba": "6 Br (4 at 3.17 and 2 at 3.23 Å) [BaBr₆ octahedron, angles 82 to 98°]", "In": "3 Br (2 at 2.86 and 1 at 2.99 Å) and 1 In at 3.18 Å [InBr₃, with angles of 85 and 93°]", "Br1": "1 In at 2.99 Å, 1 Ba at 3.23 Å and 3 Cs (1 at 3.72 and 2 at 4.17 Å)", "Br2": "1 In at 2.86 Å, 1 Ba at 3.17 Å and 2 Cs at 3.57 and 3.61 Å"}, "lowest_mixture_of_other_formulas": [{"formula": "Cs3InBr6", "space_group": "P4_2/m", "share_of_atoms": 0.606, "formation_energy_eV_per_atom": -1.702, "structure_is_by_analogy": true}, {"formula": "BaBr2", "space_group": "Pnma", "share_of_atoms": 0.273, "formation_energy_eV_per_atom": -2.556, "structure_is_from": "the Materials Project"}, {"formula": "In", "share_of_atoms": 0.121}], "energy_above_that_mixture_meV_per_atom": 109}, "notes_on_the_results": {"notes": ["DFT reaches this structure both by itself and after a learned potential has taken the relaxation's first steps. No distortion of lower symmetry was looked for, except any that an order of spins or orbitals brings, so the crystal may be unstable against one.", "Through its 6 Br, Ba shares corners with 6 In. Through its 3 Br, In shares corners with 3 Ba. That count leaves out Cs.", "No moments survive from a start with parallel spins.", "The band gap is direct, at Γ."], "on_the_method": {"known_error": "On compounds with a large volume per atom in our tests, it missed measured formation enthalpies by 0.06 eV per atom and volumes by 1.7% on average. Its competing phases and elements may have used any of our builds. Put on one zero, their energies agreed within 0.13 meV per atom in nine of ten, but about one magnetic run in fifty ended in another state."}}, "run_times": {"relaxation_and_ground_state": ["The learned potential PET-MAD, first guess at the structure, which DFT may not use (11 atoms): 10 s on 4 vCPUs (AMD EPYC).", "r²SCAN+rVV10 single point, 2 runs (11 atoms, spin-polarised): 20 s (24 k-points) and 23 s (3×3×3 k-mesh) on 4 vCPUs (Intel Xeon).", "r²SCAN+rVV10 relaxation, 3 runs (11 atoms): from 10 s (84 k-points, 2 steps) to 15 s (16 k-points, 7 steps) on 16 vCPUs (Intel Xeon), summing to 38 s.", "r²SCAN+rVV10 single point with band energies, 2 runs (11 atoms, 24 k-points): 9 s (bands at 22 k-points) and 11 s (bands at 76 k-points) on 16 vCPUs (Intel Xeon).", "Together these used 19 vCPU-minutes."]}}